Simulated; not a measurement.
{"formula": "Ag2ZnSiS4", "space_group": "Pmn2_1", "property": "orbital make-up of the electronic states", "method": {"name": "r²SCAN, with Löwdin's projections of the states", "program": "our DFT code", "known_error": "In our tests on 61 crystals, our DFT code and VASP agreed within 0.05 eV on a centre and 1 point on a share nine times in ten, but another choice of orbitals often changes a share by 10 to 60% of itself, and typically moves a centre by 0.1 eV, or by 0.3 for an early metal's d and 0.7 for a metal's p."}, "notes": ["Our DFT code projects the states on free atoms' orbitals, made orthogonal by Löwdin's method, and our own script averages over energy, so counts and shares are approximate.", "A shell's centre is the mean energy of the middle 80% of its filled states, over all its element's atoms, and its marks are the means around their 10% and 90% points. Its count includes its share of the bonds, so a formally empty shell has one too.", "In our tests against measurement (in arXiv:1505.05245 and arXiv:2007.11150), r²SCAN put the d states of Zn and Cd 1.6 to 3.2 eV too high.", "Energies are from the valence-band top, and states are counted down to −12 eV, or −17 for Zn 3d, Si 3p and S 3p. A shell may have gaps between its marks, so its centre is a mean and needn't be a level. Weight in a distant band can pull a mark far out, and the centre too.", "The shares of the highest filled and the lowest empty state are means over any states that are degenerate with them. Those within 0.3 eV can differ, since a flatter band nearby can outweigh that state.", "The remaining notes are on the crystal's structure and ground state.", "r²SCAN puts Cu's and Ag's filled d levels too high, so such a compound's gap is typically 0.6 to 1.1 eV too narrow, and can close."], "caution": "Some of these results are doubtful; see the notes after them.", "structure": {"cell": {"a": 7.321, "b": 7.045, "c": 6.444}, "sites": [["Ag", "4b", 0.2395, 0.1662, 0], ["Zn", "2a", 0, 0.3614, 0.4809], ["Si", "2a", 0, 0.6637, 0.9849], ["S", "2a", 0, 0.3909, 0.8452], ["S", "2a", 0, 0.6522, 0.3152], ["S", "4b", 0.2387, 0.8196, 0.8904]], "relaxed_in": "r²SCAN", "starting_structure": "a calculated one from the Open Quantum Materials Database"}, "values": {"filled_shells": {"Ag 4d": {"electrons_per_atom": 9.8, "centre_eV": -3.12, "lower_mark_eV": -4.5, "upper_mark_eV": -1.3}, "Zn 3d": {"electrons_per_atom": 10.0, "centre_eV": -6.87, "lower_mark_eV": -7.1, "upper_mark_eV": -6.0}, "Si 3p": {"electrons_per_atom": 2.2, "centre_eV": null, "lower_mark_eV": null, "upper_mark_eV": -2.7}, "S 3p": {"electrons_per_atom": 4.9, "centre_eV": -3.36, "lower_mark_eV": -6.3, "upper_mark_eV": -0.8}}, "shares_within_0.3_eV_of_the_valence_band_top_percent": {"S 3p": 74, "Ag 4d": 23, "Zn 3d": 1, "Si 3p": 1, "the rest": 3}, "shares_within_0.3_eV_of_the_conduction_band_bottom_percent": {"S 3p": 7, "Ag 4d": 1, "Si 3p": 1, "the rest": 90}, "shares_of_the_highest_filled_state_percent": {"S 3p": 77, "Ag 4d": 21, "Zn 3d": 1, "the rest": 1}, "shares_of_the_lowest_empty_state_percent": {"S 3p": 2, "Ag 4d": 1, "Si 3p": 1, "the rest": 96}}, "ground_state": {"method": "r²SCAN", "program": "our DFT code", "energy_above_hull_meV_per_atom": 14, "magnetic_order": "none"}, "notes_on_the_results": {"notes": ["Part of Si 3p lies far down, among the s bands, which pull its lower mark down to −13.4 eV, and can pull its centre too, which comes out at −7.53 eV, so neither is given as a value.", "The rest of the states lies in shells that aren't named, such as most elements' outer s, or in no orbital, as between the atoms. At the conduction-band bottom it is so large that the named shells are a poor description. Most metals' empty p shells aren't projected on, so their neighbours' counts and shares take in part of that weight.", "The remaining notes are on the crystal's structure and ground state.", "The crystal lies 14 meV per atom above another structure of this formula, one from the Materials Project in space group Pc."]}, "run_times": {"this_property": ["Our DFT code, r²SCAN single point with density of states (16 atoms, 4×4×4 k-mesh, 576-point k-mesh for the density of states): 43 s on 16 vCPUs (AMD EPYC)."]}}